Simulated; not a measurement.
{"formula": "Ag3BiO3", "space_group": "I4_1", "property": "point defect", "of": {"defect": "N on O's site", "site": ["O", "8b", 0.0376, 0.9075, 0.6637]}, "method": {"name": "r²SCAN supercell at one k-point, searched from several starting structures in PBEsol, corrected for its size, and set against HSE06's band edges", "program": "VASP 6.6.1, with our DFT code for the band edges and the permittivity, and pydefect 0.10.1 for the correction", "known_error": "Twenty-four acceptors' levels were 0.26 eV from measured ones on average, and mostly too deep; formation energies were 0.5 eV off for Schottky and Frenkel pairs, nearly all in halides, and a like calculation of neutral oxygen vacancies was 0.8 eV off."}, "notes": ["The remaining notes are on the crystal's structure and ground state.", "r²SCAN puts Cu's and Ag's filled d levels too high, so such a compound's gap is typically 0.8 to 1.5 eV too narrow, and can close."], "caution": "Some of these results are doubtful; see the notes after them.", "structure": {"cell": {"a": 14.276, "c": 8.783}, "sites": [["Ag", "8b", 0.0001, 0.2295, 0], ["Ag", "8b", 0.0263, 0.5886, 0.1168], ["Ag", "8b", 0.054, 0.4095, 0.7849], ["Ag", "8b", 0.0595, 0.9169, 0.2253], ["Ag", "8b", 0.1449, 0.1965, 0.7666], ["Ag", "8b", 0.1492, 0.7158, 0.2464], ["Bi", "8b", 0.0986, 0.7783, 0.6299], ["Bi", "8b", 0.0994, 0.2716, 0.3777], ["O", "8b", 0.0376, 0.9075, 0.6637], ["O", "8b", 0.0354, 0.3994, 0.3377], ["O", "8b", 0.0443, 0.2822, 0.6525], ["O", "8b", 0.0429, 0.7945, 0.3617], ["O", "8b", 0.1254, 0.245, 0.1317], ["O", "8b", 0.1277, 0.7558, 0.8762]], "relaxed_in": "r²SCAN", "starting_structure": "a measured one from the Crystallography Open Database"}, "values": {"host_band_gap_eV": 2.62, "stable_charges": [0, -1], "transition_levels": [{"charges": "0/-1", "above_valence_band_eV": 1.1, "below_conduction_band_eV": 1.52}], "formation_energy_with_fermi_level_at_valence_band_top_eV": {"+1": 4.2, "0": 4.2, "-1": 5.29}, "formation_energy_with_fermi_level_in_mid_gap_eV": 3.98, "growth_for_these_energies": {"chemical_potentials_from_elements_at_0_K_eV": {"N": -1.03, "O": -0.5}, "in_equilibrium_with": ["N₂ gas at 1000 K and 1 bar", "solid Bi₂O₃ from the Materials Project", "solid Ag₅BiO₄ from the Materials Project", "solid Ag₃O from the Materials Project"]}, "unpaired_electrons": {"0": 1, "-1": 0}, "capture_of_a_carrier": {"charge_before": 0, "captures": "electron", "zero_phonon_line_eV": 1.52, "relaxation_energy_eV": 0.4, "mean_phonon_energy_meV": 36, "huang_rhys_factor": null, "classical_barrier_to_nonradiative_capture_eV": 0.79, "emission_peak_if_radiative_eV": 1.12, "emission_width_at_300_K_eV": 0.36}}, "ground_state": {"method": "r²SCAN", "program": "our DFT code", "energy_above_hull_meV_per_atom": 3, "magnetic_order": "none"}, "notes_on_the_results": {"notes": ["Charges from +1 to −1 were calculated, in a supercell of 112 atoms whose images lie 11.0 Å apart. There, at one mean-value k-point, away from Γ, VASP relaxed 13 defect structures with PBEsol, and then, with r²SCAN, the best at each charge that the defect held. A relaxation stops, often at its first step in the second functional, once it is predicted to gain under 4 meV more in the first or 8 meV in the second, and that gain is counted. One that runs out of steps may have up to 50 meV left. The size correction (after Kumagai and Oba) uses a static permittivity of 15.0 to 17.0 by axis. Of three sites it is on the one that is lowest at a charge of −1, by 0.03 and 0.03 eV in PBEsol. Its other charges were started only there, and on another site its levels may differ. Of the six sites that O has, only three were calculated.", "Aligned by the mean electrostatic potential, HSE06's valence-band top lies 0.59 eV below r²SCAN's, and its conduction-band bottom 0.18 eV above r²SCAN's, whose gap is 1.85 eV with the supercell's settings. These values leave out spin–orbit coupling, which narrows the ground state's gap by 0.08 eV. Unless it is said below, a deep level stays put while those edges move, so its depth changes by that edge's shift.", "No positive state was found to be stable in the gap (though the crossing (+1/0) lies only 0.01 eV inside the valence band).", "At a charge of −1, it has 3 Ag at 2.10 to 2.16 Å and 1 Bi at 2.12 Å, where O had 1 Bi at 2.06 Å and 3 Ag at 2.15 to 2.50 Å. At a charge of 0, with one unpaired electron and 53% of the atoms' spin on one N, it has 3 Ag at 2.10 to 2.31 Å and 1 Bi at 2.16 Å, where O had 1 Bi at 2.06 Å and 3 Ag at 2.15 to 2.50 Å.", "By these energies the crystal can't form from O₂ at 1000 K and 1 bar (−1.10 eV for O), so, of the growths that its competing phases allow, the one that needs the least of that gas is taken, whether or not it is the best. These energies put the crystal 3 meV per atom above its competing phases of other formulas, which is within the functional's error, so it is taken as level with them, which narrows the chemical potentials' range or fixes them.", "At a charge of 0 the defect can capture an electron from the conduction-band bottom, which frees 1.52 eV. The atoms then move, by 6.4 amu^½ Å in mass-weighted distance, and give 0.40 eV to phonons, so the emission peaks at 1.12 eV. Of that relaxation, 0.12 eV is the correction for the cell's size, mostly for the ions' polarisation beyond it. The motion and its forces are only those within the cell. By the forces that set off that motion, the phonons' mean energy is 36 meV, and so the Huang–Rhys factor is 11. That makes the band 0.28 eV wide at half its height in the cold, and 0.36 eV at 300 K. The two states' parabolas cross 0.79 eV up, which is the classical barrier to capture without light. Any error in HSE06's gap passes into these energies. Stiff modes rule the phonons' mean energy, and far softer ones the atoms' motion, so that Huang–Rhys factor can't be trusted. In our tests in GaN, this method's emission peaks were 0.15 to 0.9 eV too low.", "At a charge of +1, where it isn't stable, the last carriers may be the band's own, which only so small a cell holds near the defect. Only the nearest neighbours are listed, so longer bonds may be left out. In such a compound of Bi, HSE06's gap may be too wide as well as too narrow, and the levels' depths err with it. The edges' error also passes into the formation energies of charged states, and of those with a shallow or localised carrier."]}, "run_times": {"this_property": ["Our DFT code, HSE06 single point with band energies (56 atoms, 2×2×2 k-mesh, bands at 2 k-points): 8.8 min on 32 vCPUs (Intel Xeon).", "Our DFT code, r²SCAN single point with band energies (56 atoms, 24 k-points, bands at 4 k-points): 39 s on 16 vCPUs (Intel Xeon).", "Our DFT code, r²SCAN DFPT Γ-point phonons, permittivity and Born charges with their ground state (56 atoms, 3×3×3 k-mesh, further k-points of its own for the field's response): 21 min on 16 vCPUs (Intel Xeon).", "pydefect, finite-size charge corrections, 20 runs: 2 to 5 s each on 4 vCPUs, summing to 57 s.", "Its runs, timed or not, include those on the perfect crystal, and any on an element, but not those behind its hull of competing phases."]}}